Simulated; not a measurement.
{"formula": "LiMgAuSn", "space_group": "F-43m", "property": "Bader charges", "method": {"name": "r²SCAN, with Bader's analysis of the density", "program": "our DFT code", "known_error": "In our tests on over 100 crystals, our DFT code's and VASP's mean charges of an element differed by 0.01 e in the median, and by about 0.3 e at most, in perchlorates, where our DFT code's match a calculation with all the electrons."}, "notes": ["A Bader charge is not an oxidation state: in a salt it's usually smaller, and in an alloy it also counts how the atoms share the space.", "Our own script averages the atoms' charges, and gives any maximum of the density on a bond between two like atoms of a non-metal or metalloid to those atoms.", "Electrons between the atoms, as in an electride, count as an atom's unless the density has a maximum there.", "The values leave out spin–orbit coupling."], "structure": {"cell": {"a": 6.626}, "sites": [["Li", "4a", 0, 0, 0], ["Mg", "4c", 0.25, 0.25, 0.25], ["Au", "4b", 0.5, 0.5, 0.5], ["Sn", "4d", 0.75, 0.75, 0.75]], "relaxed_in": "r²SCAN", "starting_structure": "a calculated one from the Materials Project"}, "values": {"mean_charges_e": {"Li": 0.86, "Mg": 1.57, "Au": -1.93, "Sn": -0.51}, "mean_basin_volumes_Å3": {"Li": 3.7, "Mg": 6.8, "Au": 33.1, "Sn": 29.1}}, "ground_state": {"method": "r²SCAN", "program": "our DFT code", "energy_above_hull_meV_per_atom": 72, "magnetic_order": "none"}, "run_times": {"this_property": ["Our DFT code, r²SCAN single point with Bader charges (4 atoms, 14×14×14 k-mesh): 14 s on 4 vCPUs (AMD EPYC)."]}}